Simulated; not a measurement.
{"formula": "NaH6TeO6F", "space_group": "R3", "property": "electric field gradients and quadrupole couplings", "method": {"name": "r²SCAN+rVV10", "program": "dft", "known_error": "In our tests on 74 crystals, 83 quadrupole couplings of various elements lay typically 10% from the measured ones, and within 25% four times in five, though small ones can be far off."}, "notes": ["The gradients are for atoms at rest. Vzz is the tensor's principal value of largest size. A coupling is the size of eQVzz/h, for the isotope's tabulated quadrupole moment Q (Stone, IAEA, INDC(NDS)-0833, 2021). A site's number counts its element's sites in the structure's order.", "Spin–orbit coupling is left out, which can move the gradients at and beside Te. In our tests it moved some heavy elements' by next to nothing, and Bi's in Bi₂Se₃ by over half.", "Our tests had no ²H. Where water or a CH₃, NH₃ or NH₄ group turns, a measured coupling is an average, and can be far smaller.", "The remaining notes are on the crystal's structure and ground state.", "The gap in r²SCAN+rVV10 is typically 20 to 30% too narrow, by our tests."], "caution": "Some of these results are doubtful; see the notes after them.", "values": {"sites": {"Na": {"Vzz_1e21_V_per_m2": 0.2, "asymmetry": 0.0, "Vzz_axis": "along c (towards a neighbouring F)", "isotope": "23Na", "quadrupole_coupling_size_MHz": 0.507, "highest_NQR_line_MHz": 0.254}, "H1": {"Vzz_1e21_V_per_m2": 3.11, "asymmetry": 0.13, "isotope": "2H", "quadrupole_coupling_size_MHz": 0.215, "highest_NQR_line_MHz": 0.168}, "H2": {"Vzz_1e21_V_per_m2": 2.27, "asymmetry": 0.14, "isotope": "2H", "quadrupole_coupling_size_MHz": 0.157, "highest_NQR_line_MHz": 0.123}, "Te": {"Vzz_1e21_V_per_m2": -2.66, "asymmetry": 0.0}, "O1": {"Vzz_1e21_V_per_m2": -12.2, "asymmetry": 0.95, "isotope": "17O", "quadrupole_coupling_size_MHz": 7.58, "highest_NQR_line_MHz": 2.02}, "O2": {"Vzz_1e21_V_per_m2": -11.3, "asymmetry": 0.95, "isotope": "17O", "quadrupole_coupling_size_MHz": 7.02, "highest_NQR_line_MHz": 1.87}, "F": {"Vzz_1e21_V_per_m2": -4.59, "asymmetry": 0.0}}}, "structure": {"cell": {"a": 5.929, "c": 13.414}, "sites": [["Na", "3a", 0, 0, 0], ["H", "9b", 0.016, 0.5404, 0.8991], ["H", "9b", 0.1091, 0.4097, 0.463], ["Te", "3a", 0, 0, 0.3715], ["O", "9b", 0.0208, 0.7391, 0.2938], ["O", "9b", 0.0978, 0.3748, 0.1196], ["F", "3a", 0, 0, 0.8214]], "relaxed_in": "r²SCAN+rVV10", "starting_structure": "a calculated one from the Materials Project"}, "ground_state": {"method": "r²SCAN+rVV10", "program": "dft", "energy_above_hull_meV_per_atom": 0, "magnetic_order": "none"}, "notes_on_the_results": {"notes": ["Where the asymmetry is near 1, Vzz's sign and axis say little."]}, "run_times": {"this_property": ["r²SCAN+rVV10 single point with electric field gradients (15 atoms, 7×7×7 k-mesh): 6 s on 16 vCPUs (AMD EPYC)."]}}